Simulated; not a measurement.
{"material": "amorphous SiO₂/largely crystalline HfO₂ with an oxide layer of 75% Dy and 25% Ta", "family": "dipole layers between amorphous silica and largely crystalline hafnia", "design": {"dopant": "Dy", "codopant": "Ta", "share": 25}, "added_cations_1e14_per_cm2": {"Dy": 5.44, "Ta": 1.81}, "method": "Learned potentials made this structure. NEP89 quenched the two films, and PET-MAD relaxed them, and then, with every mass set to 25 u, melted the middle of the stack at 5000 K, held it at 3200 K for 4.5 ps, cooled it to 1400 K in 9 ps and then to 100 K, and relaxed it. r²SCAN in our DFT code at 500 eV (PAW, Γ point, dipole correction) then relaxed it for up to 12 steps, towards 0.12 eV/Å. Atoms tagged 0 stayed where the potentials put them, and those tagged 2 moved as one body. The undoped stacks' and crystalline oxides' values were calculated beforehand in our DFT code, with the same PAW files. A threshold shift is the vacuum step of a blank, which is the same stack with a layer of HfO₂, less this stack's. The learned potential is poor for open 4f shells, so it melted Y in place of Dy, and only the DFT relaxation tells the two apart. There Dy is trivalent, with its 4f electrons held in the core, so their levels are left out of the gap.", "check_against_measurements": "This method missed its check: for six elements, differences between mean shifts were 0.32 V off, where 0.25 was allowed and predicting no change gives 0.44. That supports a large change's direction, and not its size. The other quantities are unchecked. Measured with Dy alone, in other stacks: about −0.25 V from a 1 nm cap, of which an unknown share reached the interface (Van Elshocht et al., Journal of Vacuum Science and Technology B 27, 209, 2009).", "limits": "There is no silicon channel, gate metal or fixed charge, and the layer was put at the interface by hand. The potentials have no explicit long-range electrostatics. PET-MAD's energies favour large dipoles more than r²SCAN's do, so it probably exaggerates differences between layers. The slab's free faces can set its gap. The melt's height is fixed by an assumed volume for each oxide, which the added thickness mostly repeats.", "note": "This is one small glass. Its step scatters from glass to glass by 0.6 to 1.2 V, depending on the layer, so only the mean of many is a prediction. A state's shares are as our DFT code divides it among the atoms, and another division would give other shares.", "caution": "Some of these results are doubtful; see the notes after them.", "zero_of_the_shifts": "The blank only adds HfO₂ to HfO₂, which should shift nothing, yet its vacuum step lies 0.26 ± 0.05 V from that of the stack with no layer, for an unknown cause. So the zero of these shifts is unsure by about that much, and those from the blank were mostly more negative than the measured ones.", "threshold_shift_of_all_cells_V": {"mean": -0.302, "standard_error": 0.072, "cells": 127, "mean_from_the_stack_with_no_layer": -0.039}, "r2SCAN": {"vacuum_step_hafnia_less_silica_eV": -1.127, "slab_gap_eV": 3.913, "highest_filled_state_shares": {"Si": 0.0, "O": 0.94, "Hf": 0.06, "Dy": 0.0, "Ta": 0.0}, "lowest_empty_state_shares": {"Si": 0.02, "O": 0.36, "Hf": 0.03, "Dy": 0.03, "Ta": 0.56}, "threshold_shift_V": -0.567, "largest_force_left_eV_per_angstrom": 0.108, "dopants": {"Dy": {"effective_coordination_number": 5.53, "oxygen_bond_angstrom": 2.264, "share_of_its_oxygens_on_Si": 0.28, "share_of_its_oxygens_on_Hf": 0.6}, "Ta": {"effective_coordination_number": 4.24, "oxygen_bond_angstrom": 1.896, "share_of_its_oxygens_on_Si": 0.44, "share_of_its_oxygens_on_Hf": 0.22}}, "Si_O_Si_bridges": 41, "oxygens_on_one_Si": 14, "O_O_bonds": 0}, "structure_from_the_learned_potentials": {"cell_angstrom": [10.5, 10.5, 29.0], "elements": "Si O O O O O Si O O O O O Si Si O Si O O O Si O O O Si O Si Si Si O O Si Si O Si Si Si O O O Si Si O Si O O Si O O O O O Si O Si O O O O Si O Si O Si O O O O O O O O O O O O O O O Hf Hf O O O O O Hf Hf Hf Hf O O O O O O O Hf O Hf Hf O Hf O Hf Hf O O O O O Hf O O O O O O Hf O O O Hf O O Hf Hf O Hf O O Hf O Hf Hf O Hf O O O O O O Hf Hf Dy O O Dy O O O Dy Dy Dy Dy O O Ta O O O O O Ta O O", "tags": "1101111100111111100001001000011101100010000010000010101010100010111001111112221212212121112122112122222122211121121221121211111222122122111222111111111111111111111111", "positions_angstrom": [[3.5, 1.903, 11.245], [9.95, 4.594, 14.61], [5.498, 1.942, 7.623], [5.761, 8.82, 15.171], [9.836, 2.561, 12.67], [3.894, 7.337, 9.945], [2.572, 6.659, 9.317], [8.49, 1.979, 15.234], [8.62, 5.064, 6.523], [3.021, 6.167, 7.829], [4.99, 2.42, 11.545], [8.445, 4.307, 11.077], [5.411, 7.634, 10.5], [8.944, 2.762, 11.295], [3.882, 4.988, 12.619], [9.157, 7.952, 12.624], [6.354, 6.261, 10.745], [2.45, 4.68, 5.62], [6.457, 4.384, 7.852], [3.416, 8.642, 6.084], [3.221, 0.674, 7.263], [8.313, 5.878, 9.028], [1.993, 8.897, 6.88], [6.089, 3.212, 6.801], [9.958, 9.246, 12.158], [8.752, 9.887, 7.145], [2.376, 6.126, 6.314], [6.188, 8.374, 7.635], [5.011, 3.895, 5.797], [3.58, 1.515, 9.677], [2.477, 4.726, 11.827], [6.262, 2.125, 12.475], [9.232, 0.253, 5.846], [7.941, 5.82, 10.601], [0.436, 5.8, 14.086], [0.744, 7.982, 7.407], [3.233, 3.182, 7.616], [9.786, 8.64, 7.318], [1.228, 7.561, 8.957], [7.53, 5.58, 7.639], [8.826, 3.444, 6.424], [0.48, 1.343, 7.463], [0.002, 1.269, 5.904], [3.533, 9.895, 5.054], [2.211, 5.505, 10.427], [3.462, 3.5, 6.016], [7.404, 2.807, 5.953], [4.726, 8.61, 7.017], [8.807, 0.345, 8.464], [3.287, 2.171, 5.11], [7.813, 8.395, 13.437], [3.953, 1.818, 8.165], [3.076, 0.601, 12.112], [2.821, 0.724, 5.657], [2.157, 8.817, 13.711], [9.991, 2.781, 5.496], [7.585, 1.898, 11.566], [9.069, 2.975, 7.966], [7.303, 8.306, 14.976], [6.768, 6.92, 7.217], [9.789, 1.638, 8.523], [0.836, 6.633, 6.476], [9.293, 9.488, 17.068], [7.237, 9.408, 6.971], [5.223, 8.478, 11.846], [9.896, 2.049, 10.129], [2.434, 3.115, 11.519], [3.229, 7.18, 5.403], [1.272, 0.677, 5.142], [8.799, 6.904, 11.44], [6.425, 3.444, 13.449], [6.132, 8.46, 9.26], [3.068, 2.602, 17.81], [9.235, 8.196, 17.985], [3.151, 1.855, 20.297], [10.13, 5.394, 23.897], [2.073, 5.4, 23.936], [7.641, 3.652, 22.128], [1.969, 10.379, 19.946], [0.925, 0.145, 23.517], [0.324, 9.63, 16.405], [10.168, 3.644, 21.94], [2.074, 8.894, 23.936], [4.711, 7.146, 18.797], [4.875, 5.406, 23.878], [9.757, 2.296, 18.53], [3.506, 8.899, 22.402], [2.561, 3.718, 19.541], [7.842, 5.302, 16.696], [3.374, 8.905, 20.342], [4.876, 1.906, 23.88], [9.641, 5.705, 17.187], [10.167, 7.146, 21.94], [4.916, 7.151, 21.92], [5.506, 0.834, 17.102], [6.275, 1.602, 19.943], [8.758, 5.402, 22.424], [3.168, 9.93, 15.737], [8.758, 1.902, 22.424], [0.926, 7.147, 23.519], [7.643, 7.154, 22.129], [6.166, 0.154, 23.512], [4.875, 8.903, 23.876], [1.8, 8.412, 15.672], [0.927, 3.646, 23.519], [2.387, 0.146, 22.118], [4.915, 3.649, 21.924], [8.643, 5.791, 20.225], [7.477, 6.775, 15.438], [0.889, 6.302, 18.874], [6.168, 3.653, 23.511], [2.766, 5.098, 17.929], [8.43, 8.776, 20.377], [7.315, 5.404, 23.941], [3.263, 0.018, 18.37], [2.39, 3.649, 22.122], [10.13, 8.902, 23.896], [9.863, 7.297, 19.659], [8.781, 0.318, 17.989], [2.077, 1.895, 23.936], [6.216, 9.321, 19.028], [6.168, 7.154, 23.509], [6.146, 5.286, 20.519], [1.311, 6.232, 15.427], [6.459, 7.05, 19.946], [0.886, 4.971, 17.211], [0.965, 8.671, 19.797], [3.507, 1.899, 22.404], [7.318, 1.905, 23.946], [7.639, 0.155, 22.13], [6.958, 3.6, 19.885], [7.315, 8.905, 23.942], [3.506, 5.401, 22.404], [7.578, 0.009, 19.72], [2.387, 7.149, 22.117], [8.757, 8.905, 22.423], [3.161, 5.448, 20.347], [0.79, 0.96, 18.66], [6.276, 4.157, 15.95], [4.914, 0.152, 21.923], [10.135, 1.896, 23.893], [10.166, 0.142, 21.937], [2.678, 7.221, 19.348], [4.626, 1.586, 18.713], [4.798, 5.322, 17.414], [5.204, 3.573, 18.791], [0.282, 2.962, 16.549], [1.961, 1.113, 16.695], [8.742, 1.943, 20.22], [0.874, 1.302, 14.555], [8.091, 3.523, 18.15], [4.725, 9.116, 17.296], [1.062, 10.435, 12.794], [4.436, 9.592, 13.442], [6.286, 1.966, 15.468], [0.643, 3.702, 19.01], [4.067, 3.006, 14.884], [10.035, 2.643, 14.607], [6.858, 6.174, 18.1], [2.756, 7.862, 17.338], [1.304, 5.15, 12.885], [10.114, 7.116, 13.691], [4.384, 5.886, 15.314], [4.844, 4.483, 14.213], [8.224, 9.351, 15.857], [5.907, 0.9, 13.499]]}, "structure_after_r2SCAN": {"cell_angstrom": [10.5, 10.5, 29.0], "elements": "Si O O O O O Si O O O O O Si Si O Si O O O Si O O O Si O Si Si Si O O Si Si O Si Si Si O O O Si Si O Si O O Si O O O O O Si O Si O O O O Si O Si O Si O O O O O O O O O O O O O O O Hf Hf O O O O O Hf Hf Hf Hf O O O O O O O Hf O Hf Hf O Hf O Hf Hf O O O O O Hf O O O O O O Hf O O O Hf O O Hf Hf O Hf O O Hf O Hf Hf O Hf O O O O O O Hf Hf Dy O O Dy O O O Dy Dy Dy Dy O O Ta O O O O O Ta O O", "tags": "1101111100111111100001001000011101100010000010000010101010100010111001111112221212212121112122112122222122211121121221121211111222122122111222111111111111111111111111", "positions_angstrom": [[3.703, 1.99, 11.201], [10.059, 4.928, 14.609], [5.498, 1.942, 7.623], [6.213, 8.959, 14.958], [10.033, 2.888, 12.512], [3.953, 7.312, 9.937], [2.6, 6.684, 9.313], [8.988, 2.164, 15.061], [8.62, 5.064, 6.523], [3.021, 6.167, 7.829], [5.21, 2.531, 11.332], [8.586, 4.439, 10.966], [5.475, 7.632, 10.479], [9.122, 2.918, 11.166], [4.053, 5.125, 12.463], [9.453, 8.145, 12.282], [6.463, 6.29, 10.711], [2.45, 4.68, 5.62], [6.457, 4.384, 7.852], [3.416, 8.642, 6.084], [3.221, 0.674, 7.263], [8.392, 5.941, 8.938], [1.993, 8.897, 6.88], [6.089, 3.212, 6.801], [10.319, 9.375, 11.766], [8.752, 9.887, 7.145], [2.376, 6.126, 6.314], [6.188, 8.374, 7.635], [5.011, 3.895, 5.797], [3.601, 1.503, 9.67], [2.618, 4.773, 11.792], [6.487, 2.276, 12.274], [9.232, 0.253, 5.846], [8.058, 5.926, 10.506], [0.621, 6.015, 13.954], [0.744, 7.982, 7.407], [3.233, 3.182, 7.616], [9.786, 8.64, 7.318], [1.256, 7.584, 8.958], [7.53, 5.58, 7.639], [8.826, 3.444, 6.424], [0.48, 1.343, 7.463], [0.002, 1.269, 5.904], [3.533, 9.895, 5.054], [2.213, 5.542, 10.427], [3.462, 3.5, 6.016], [7.404, 2.807, 5.953], [4.726, 8.61, 7.017], [8.807, 0.345, 8.464], [3.287, 2.171, 5.11], [8.151, 8.676, 13.102], [3.953, 1.818, 8.165], [3.399, 0.707, 12.12], [2.821, 0.724, 5.657], [2.484, 8.887, 13.49], [9.991, 2.781, 5.496], [7.803, 1.998, 11.384], [9.069, 2.975, 7.966], [7.762, 8.568, 14.674], [6.768, 6.92, 7.217], [9.789, 1.638, 8.523], [0.836, 6.633, 6.476], [9.77, 9.787, 16.631], [7.237, 9.408, 6.971], [5.351, 8.47, 11.817], [10.063, 2.118, 10.066], [2.62, 3.167, 11.501], [3.229, 7.18, 5.403], [1.272, 0.677, 5.142], [8.962, 7.056, 11.199], [6.703, 3.634, 13.166], [6.159, 8.482, 9.247], [3.623, 2.803, 17.517], [9.785, 8.474, 17.5], [3.668, 2.025, 19.916], [10.696, 5.563, 23.471], [2.639, 5.569, 23.51], [8.207, 3.82, 21.702], [2.425, 10.536, 19.533], [1.491, 0.313, 23.091], [0.784, 9.941, 15.95], [10.733, 3.812, 21.514], [2.64, 9.062, 23.51], [5.241, 7.363, 18.441], [5.44, 5.575, 23.452], [10.269, 2.47, 18.114], [4.071, 9.067, 21.976], [3.056, 3.888, 19.197], [8.44, 5.526, 16.302], [3.892, 9.126, 19.93], [5.442, 2.074, 23.454], [10.098, 6.022, 17.278], [10.733, 7.314, 21.514], [5.482, 7.319, 21.494], [5.954, 1.009, 16.742], [6.845, 1.804, 19.584], [9.324, 5.57, 21.998], [3.632, 10.086, 15.404], [9.323, 2.07, 21.998], [1.491, 7.315, 23.093], [8.209, 7.322, 21.703], [6.732, 0.323, 23.086], [5.44, 9.072, 23.45], [2.212, 8.601, 15.452], [1.492, 3.814, 23.093], [2.953, 0.315, 21.692], [5.48, 3.818, 21.498], [9.123, 5.924, 19.844], [8.132, 7.076, 15.138], [1.499, 6.358, 18.782], [6.733, 3.821, 23.085], [3.25, 5.251, 17.528], [8.949, 8.902, 19.933], [7.88, 5.572, 23.515], [3.743, 0.221, 17.984], [2.955, 3.818, 21.696], [10.696, 9.071, 23.47], [10.338, 7.388, 19.103], [9.268, 0.56, 17.598], [2.642, 2.064, 23.51], [6.709, 9.576, 18.682], [6.733, 7.322, 23.082], [6.645, 5.454, 20.078], [1.548, 6.507, 15.224], [7.02, 7.224, 19.582], [1.345, 5.218, 17.008], [1.447, 8.833, 19.349], [4.072, 2.067, 21.978], [7.883, 2.074, 23.52], [8.205, 0.324, 21.704], [7.535, 3.806, 19.466], [7.88, 9.074, 23.516], [4.071, 5.57, 21.978], [8.116, 0.194, 19.358], [2.952, 7.317, 21.691], [9.323, 9.073, 21.997], [3.819, 5.586, 19.93], [1.309, 1.143, 18.21], [6.773, 4.471, 15.585], [5.48, 0.32, 21.497], [10.7, 2.064, 23.467], [10.731, 0.311, 21.511], [3.225, 7.399, 19.072], [5.163, 1.75, 18.401], [5.341, 5.526, 17.132], [5.846, 3.704, 18.31], [0.839, 3.27, 16.209], [2.551, 1.384, 16.319], [9.307, 2.129, 19.815], [1.277, 1.577, 14.231], [8.633, 3.699, 17.696], [5.193, 9.285, 17.02], [1.382, 10.486, 12.651], [4.767, 9.761, 13.37], [6.774, 2.25, 15.246], [1.146, 3.84, 18.677], [4.433, 3.255, 14.748], [10.46, 2.917, 14.377], [7.409, 6.397, 17.707], [3.186, 8.043, 17.081], [1.478, 5.079, 12.937], [10.421, 7.289, 13.324], [4.804, 6.138, 15.059], [5.18, 4.7, 13.983], [8.682, 9.697, 15.436], [6.193, 1.106, 13.361]]}, "notes_on_the_results": {"known_limit": "Where our DFT code holds a lanthanide's 4f shell in the core, it uses pslibrary's PAW files with an added f projector. That projector was set by agreement with VASP, so a repeat in VASP isn't wholly independent. "}, "run_times": ["melt and quench of 2 cells with the learned potential PET-MAD, 64 runs (166 atoms): 2,088 to 6,981 s each on 4 vCPUs (AMD EPYC, Intel Xeon).", "r²SCAN relaxation in our DFT code, 127 runs (166 atoms): 126 to 1,321 s each on 16 vCPUs (AMD EPYC, Intel Xeon).", "HSE06 single point in our DFT code, 4 runs (166 atoms): 553 to 970 s each on 16 vCPUs (AMD EPYC, Intel Xeon)."]}